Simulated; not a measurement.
{"formula": "CaRu2Ga3", "space_group": "P6/mmm", "property": "plasma frequency and Fermi velocity", "method": {"name": "r²SCAN", "program": "The DFT code and BoltzTraP2 26.3.1", "known_error": "In our tests on 28 metals, its plasma frequencies missed the measured ones by 13% in the median and were mostly too high, most of all in the magnets Fe and FeSn, at 1.7 and 2.6 times the measured."}, "notes": ["BoltzTraP2 interpolated the bands from 3536 irreducible k-points. The sums over the Fermi surface are at 300 K, without spin–orbit coupling. The plasma frequency is Drude's, unscreened. All electrons are taken to have one mean free path λ, which isn't calculated. Correlations that make electrons heavier are left out.", "These are the figures of the magnetic order that is given, and can change much with that order.", "The remaining notes are on the crystal's structure and ground state.", "r²SCAN can give a metal moments that are too large, or that the real one lacks, and can choose the wrong order."], "caution": "The crystal's structure or ground state is in some doubt; see the notes after the results.", "structure": {"cell": {"a": 5.465, "c": 4.026}, "sites": [["Ca", "1a", 0, 0, 0], ["Ru", "2c", "1/3", "2/3", 0], ["Ga", "3g", 0.5, 0, 0.5]], "relaxed_in": "r²SCAN", "starting_structure": "a calculated one from the Alexandria database"}, "values": {"plasma_frequency_eV": 3.72, "rms_fermi_velocity_1e5_m_per_s": 4.5, "resistivity_times_mean_free_path_1e-16_ohm_m2": 18.9, "lowest_plasma_frequency_eV": 2.58, "highest_plasma_frequency_eV": 5.32, "resistivity_times_mean_free_path_along_best_axis_1e-16_ohm_m2": 9.43, "resistivity_times_mean_free_path_along_worst_axis_1e-16_ohm_m2": 38.2}, "ground_state": {"method": "r²SCAN", "program": "dft", "energy_above_hull_meV_per_atom": 50, "magnetic_order": "antiferromagnetic"}, "notes_on_the_results": {"notes": ["The plasma frequency is 2.58 eV in the ab plane and 5.32 along c, with a root mean square of 3.72. On their own k-mesh, these sums have 0.45 states per eV and atom at the Fermi level.", "The resistivity times λ is 38.2 × 10⁻¹⁶ Ω m² in the ab plane and 9.43 along c, with a harmonic mean of 18.9.", "The remaining notes are on the crystal's structure and ground state.", "Another structure of this formula, one from OQMD in space group Cmcm, lies 29 meV per atom below the crystal.", "The ground state leaves out spin–orbit coupling, which is strong on Ru, and can change or remove the moments, and with them the order and any gap."]}, "run_times": {"this_property": ["r²SCAN single point with band energies, 16 runs (12 atoms, 486 k-points, spin-polarised): from 9 s (bands at 95 k-points) to 67 s (bands at 707 k-points) on 16 vCPUs, summing to 11 min.", "BoltzTraP2, band interpolation and Boltzmann transport, 5 runs (12 atoms): from 4 s (12 bands, 48 irreducible k-points) to 20 s (12 bands, 1,296 irreducible k-points) on 4 vCPUs (AMD EPYC), summing to 40 s.", "BoltzTraP2, band interpolation and Boltzmann transport (12 atoms, 14 bands, 3,536 irreducible k-points): 79 s on 32 vCPUs (Intel Xeon).", "Together these used 3.6 vCPU-hours."]}}